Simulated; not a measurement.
{"formula": "Rb2SnVI6", "space_group": "Fm-3m", "property": "effective masses", "method": {"name": "r²SCAN+U+rVV10 without spin–orbit coupling or phonons, as the bare bands' conductivity masses, averaged over each edge's carriers at 300 K", "program": "The DFT code and BoltzTraP2 26.3.1"}, "notes": ["The distance to the next band is the least at one k-point, among the states within 0.1 eV of the edge.", "The masses are averaged over magnetic domains.", "Spin–orbit coupling on its heavy atoms can change the masses markedly.", "The moments are held in their order, which a real crystal may have lost at 300 K. Another order, even of nearly the same energy, can halve or double a heavy mass.", "These masses can depend strongly on the U, and with the same U two codes differed by a quarter in one of our tests. Real carriers in such a crystal may hop as small polarons, which are left out.", "The remaining notes are on the crystal's structure and ground state.", "In our tests on five chlorides and bromides, the gap in r²SCAN with a U was up to 1.5 eV too narrow.", "r²SCAN+U+rVV10 can choose the wrong magnetic order, or give one to a crystal that really has none."], "caution": "Some of these results are doubtful; see the notes after them.", "values": {"electron_mass_mₑ": 0.78, "electron_density_of_states_mass_mₑ": 2.7, "effective_density_of_conduction_states_at_300_K_per_cm3": 1.1e+20, "distance_to_the_next_conduction_band_of_its_spin_eV": 0.06, "hole_mass_mₑ": 7.1, "hole_density_of_states_mass_mₑ": 13, "effective_density_of_valence_states_at_300_K_per_cm3": 1.2e+21, "distance_to_the_next_valence_band_of_its_spin_eV": 0.0}, "structure": {"cell": {"a": 11.852}, "sites": [["Rb", "8c", 0.25, 0.25, 0.25], ["Sn", "4a", 0, 0, 0], ["V", "4b", 0.5, 0.5, 0.5], ["I", "24e", 0.2596, 0, 0]], "relaxed_in": "r²SCAN+U+rVV10 (U = 1 eV on V)", "starting_structure": "a calculated one from the Alexandria database"}, "ground_state": {"method": "r²SCAN+U+rVV10", "program": "dft", "energy_above_hull_meV_per_atom": 82, "magnetic_order": "antiferromagnetic"}, "notes_on_the_results": {"notes": ["The magnetic cell is twice as large as the crystal's primitive cell. That folds the bands, so the next band can be the same one, brought from another wavevector."], "on_the_method": {"known_error": "We have no test on magnets or on bands as narrow as its holes', whose masses depend strongly on the functional and the U, and whose real carriers often hop as small polarons."}}, "run_times": {"this_property": ["r²SCAN+U+rVV10 single point with band energies, 6 runs (20 atoms, 64 k-points, spin-polarised): from 21 s (bands at 10 k-points) to 7.6 min (bands at 320 k-points) on 16 vCPUs (Intel Xeon), summing to 24 min.", "BoltzTraP2, band interpolation and Boltzmann transport (20 atoms, 22 bands, 563 irreducible k-points): 12 s on 4 vCPUs (AMD EPYC).", "Together these used 6.5 vCPU-hours."]}}